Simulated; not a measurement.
{"material": "HfIr₃ on InAs(001)", "family": "metallic compounds on III–V and II–VI semiconductors", "design": {"semiconductor": "InAs", "face": "(001)", "contact": "HfIr3"}, "name": "HfIr₃ on InAs(001)", "semiconductor": "InAs", "semiconductor_face": "(001)", "contact": "HfIr3", "contact_structure": "relaxed from COD 1522740", "contact_space_group": "Pm-3m", "spin": "none, so any magnetic order is left out", "terminating_element": null, "segregated_element": null, "method": "Periodic cells of alternating semiconductor and contact, each with two interfaces and its own orientation of the contact, which takes the strain. The learned potential PET-MAD chose each cell's endings and arrangement. Our DFT code then relaxed all but the semiconductor's middle in r²SCAN (PAW, 480 eV). A barrier joins r²SCAN's Fermi level to the bulk's HSE06 band edges through the electrostatic potential in that middle, with spin–orbit coupling in the valence edge. It and the interface energy are means of the cell's two interfaces. The interface energy is against the bulk semiconductor and the strained contact, whose strain energy is the learned potential's, at the chemical potentials given, which are in the middle of any range that is left free, and against the pure element for any added atoms. That with no reservoir has each cell at the potentials that favour it least, of those that the two crystals allow. A relaxation has settled once its forces are under 0.12 eV/Å and the next step promises under 0.03 eV, or once they are under 0.35 eV/Å and two steps have gained under 0.03 eV.", "check_against_measurements": {"summary": "This method failed its comparison with measurements on such contacts. Against 47 published barriers of cleanly laid contacts on III–V crystals, nearly all pure metals and two on an antimony-covered face, it was 0.30 eV off (root mean square), and 0.19 eV too low on average. The difference between two contacts on one crystal was 0.22 eV off, which is worse than the 0.17 eV of predicting none, though the difference between two semiconductors under one metal did beat that. These compounds, the ordered alloys and interface energies are unchecked. So these values are this method's, and aren't known to be a real contact's.", "properties": {}}, "notes": ["with one cell, the barrier is that of the arrangement found, and another search could give a different one", "arsenic's chemical potential is against its layers as r²SCAN relaxed them, which lie much further apart than in grey arsenic", "every interface is clean and at 0 K; the search lets the outer 3 to 4 Å of each crystal mix, which for a reactive metal can take up most or all of the contact, as that may be only 11 Å thick", "the search is short and can miss the lowest arrangement, and the barriers have no image lowering or band bending", "the k-mesh is shifted to leave out the zone's centre, so states at a band's very edge aren't sampled; a negative barrier means that the Fermi level lies in the band, and its size is rough", "VASP supplied the band edges' small steps from the k-mesh to the true extrema, and the spin–orbit shift"], "caution": "Some of these results are doubtful; see the notes after them.", "electron_barrier_eV": -0.22, "hole_barrier_eV": 0.47, "hse06_band_gap_eV": 0.25, "interface_energy_J_per_m2": 0.9, "interface_energy_with_no_reservoir_J_per_m2": 1.9, "values_are": "means over the cells", "cells_without_a_result": 0, "barrier_standard_error_eV": 0.14, "barrier_standard_error_is": "from the 0.14 eV by which such a contact's cells usually scatter", "chemical_potentials_against_the_elements_eV": {"In": -0.39, "As": -0.39, "Hf": -1.7, "Ir": -0.57}, "cells": [{"contact_face": "(100)", "contact_strains_percent": [-2.0, -2.0], "area_angstrom2": 74.6, "formula": "As37Hf20In32Ir47", "electron_barrier_eV": -0.22, "hole_barrier_eV": 0.47, "interface_energy_J_per_m2": 0.9, "rough_electron_barriers_at_the_semiconductors_upper_and_lower_faces_from_the_field_in_its_middle_eV": [-0.29, -0.14], "k_mesh": [4, 4, 1], "largest_force_eV_per_angstrom": 0.105, "relaxation_settled": true, "thickest_mixed_layer_angstrom": 0.4, "contact_atoms": 67, "contact_atoms_over_3.6_angstrom_from_the_semiconductors": 46, "structure_from_the_learned_potential": {"lattice_angstrom": [[8.638, 0.0, 0.0], [0.0, 8.638, 0.0], [-1.557, -1.259, 39.3]], "species": ["Ir", "Ir", "Ir", "Ir", "Ir", "Ir", "Ir", "Ir", "Ir", "Ir", "As", "Hf", "Hf", "Hf", "Ir", "Hf", "Hf", "Ir", "Ir", "As", "As", "As", "In", "In", "In", "In", "As", "As", "As", "As", "In", "In", "In", "In", "As", "As", "As", "As", "In", "In", "In", "In", "As", "As", "As", "As", "In", "In", "In", "In", "As", "As", "As", "As", "In", "In", "In", "In", "As", "As", "As", "As", "In", "In", "In", "In", "As", "As", "As", "As", "In", "In", "In", "In", "As", "As", "As", "As", "In", "In", "In", "In", "As", "As", "As", "As", "As", "Ir", "Ir", "Hf", "Hf", "Hf", "Ir", "Ir", "Hf", "Hf", "Ir", "Ir", "Ir", "Ir", "Ir", "Ir", "Ir", "Ir", "Ir", "Ir", "Hf", "Hf", "Hf", "Hf", "Hf", "Ir", "Ir", "Ir", "Ir", "Ir", "Ir", "Ir", "Ir", "Ir", "Ir", "Ir", "Ir", "Ir", "Ir", "Ir", "Hf", "Hf", "Hf", "Hf", "Hf", "Ir", "Ir", "Ir", "Ir", "Ir"], "cartesian_positions_angstrom": [[6.665, 4.645, -16.33], [7.495, 7.237, -16.291], [1.426, 6.332, -16.266], [0.558, 3.78, -16.256], [4.0, 5.522, -16.209], [5.775, 2.029, -16.187], [3.112, 2.896, -16.187], [2.289, 0.296, -16.167], [4.882, 8.087, -16.169], [8.342, 1.187, -16.157], [4.866, 3.829, -14.602], [5.977, 6.338, -14.353], [0.535, 7.907, -14.27], [7.565, 3.07, -14.252], [6.614, 0.363, -14.233], [2.04, 4.666, -14.247], [3.997, 1.173, -14.204], [3.181, 7.153, -14.195], [1.406, 2.012, -14.183], [8.261, 5.553, -13.028], [4.861, 7.846, -12.49], [8.362, 1.137, -12.472], [2.453, 2.239, -11.636], [2.201, 6.666, -11.634], [5.724, 1.931, -11.542], [6.678, 6.375, -10.992], [2.196, 4.423, -10.104], [2.195, 0.103, -9.965], [6.389, 4.061, -9.888], [6.558, 0.038, -9.756], [0.028, 4.312, -8.494], [4.25, 4.296, -8.383], [4.306, 8.58, -8.37], [0.121, 0.066, -8.332], [4.306, 6.438, -6.857], [4.301, 2.129, -6.875], [0.01, 6.468, -6.918], [0.026, 2.225, -6.862], [6.478, 2.16, -5.344], [6.478, 6.478, -5.344], [2.16, 2.16, -5.344], [2.16, 6.478, -5.344], [6.478, 4.319, -3.818], [6.478, 0.0, -3.818], [2.16, 4.319, -3.818], [2.16, 0.0, -3.818], [0.0, 0.0, -2.29], [0.0, 4.319, -2.29], [4.319, 0.0, -2.29], [4.319, 4.319, -2.29], [0.0, 2.16, -0.764], [0.0, 6.478, -0.764], [4.319, 2.16, -0.764], [4.319, 6.478, -0.764], [2.16, 6.478, 0.764], [2.16, 2.16, 0.764], [6.478, 6.478, 0.764], [6.478, 2.16, 0.764], [2.16, 0.0, 2.29], [2.16, 4.319, 2.29], [6.478, 0.0, 2.29], [6.478, 4.319, 2.29], [4.319, 4.319, 3.818], [4.319, 0.0, 3.818], [0.0, 4.319, 3.818], [0.0, 0.0, 3.818], [4.319, 6.478, 5.344], [4.319, 2.16, 5.344], [0.0, 6.478, 5.344], [0.0, 2.16, 5.344], [6.468, 2.022, 6.837], [6.466, 6.571, 6.883], [2.175, 2.021, 6.804], [2.158, 6.664, 6.889], [2.158, 4.293, 8.095], [6.285, 4.262, 8.198], [2.32, 0.114, 8.606], [6.642, 0.021, 8.587], [8.584, 3.99, 9.396], [4.135, 4.25, 9.803], [4.594, 0.252, 10.301], [0.189, 0.054, 10.299], [0.314, 6.065, 10.97], [3.176, 6.614, 11.28], [6.14, 5.847, 11.308], [7.529, 2.531, 11.363], [3.418, 2.521, 11.75], [5.017, 7.585, 12.921], [8.482, 0.859, 12.975], [0.917, 3.354, 13.081], [2.46, 0.083, 13.088], [5.712, 1.646, 13.108], [1.622, 5.974, 13.101], [6.804, 4.217, 13.127], [4.148, 4.839, 13.148], [7.697, 6.927, 13.185], [3.343, 6.833, 14.992], [7.662, 2.497, 15.017], [5.896, 5.965, 15.012], [6.759, 8.593, 15.022], [8.516, 5.079, 15.028], [0.77, 7.727, 15.034], [4.16, 0.767, 15.076], [1.607, 1.667, 15.084], [2.466, 4.221, 15.119], [5.068, 3.337, 15.128], [5.948, 1.642, 17.103], [2.468, 8.528, 17.094], [7.642, 6.827, 17.039], [4.198, 5.137, 17.086], [0.704, 3.372, 17.097], [8.52, 0.767, 17.044], [5.062, 7.704, 17.044], [1.598, 5.966, 17.037], [6.778, 4.244, 17.055], [3.329, 2.499, 17.043], [7.654, 2.507, 19.076], [4.192, 0.774, 19.072], [0.74, 7.692, 19.063], [5.923, 5.973, 19.06], [2.464, 4.238, 19.049], [6.798, 8.55, 19.05], [3.324, 6.834, 19.075], [8.509, 5.112, 19.055], [5.054, 3.373, 19.064], [1.611, 1.636, 19.068], [5.928, 1.606, 21.019], [2.461, 8.55, 21.084], [7.655, 6.865, 21.037], [4.159, 5.118, 21.028], [0.761, 3.375, 21.019], [8.524, 0.78, 21.098], [5.05, 7.694, 21.084], [1.589, 5.972, 21.086], [6.786, 4.243, 21.075], [3.334, 2.499, 21.093]]}, "structure_relaxed_in_r2scan": {"lattice_angstrom": [[8.638, 0.0, 0.0], [0.0, 8.638, 0.0], [-1.559, -1.252, 39.349]], "species": ["Ir", "Ir", "Ir", "Ir", "Ir", "Ir", "Ir", "Ir", "Ir", "Ir", "As", "Hf", "Hf", "Hf", "Ir", "Hf", "Hf", "Ir", "Ir", "As", "As", "As", "In", "In", "In", "In", "As", "As", "As", "As", "In", "In", "In", "In", "As", "As", "As", "As", "In", "In", "In", "In", "As", "As", "As", "As", "In", "In", "In", "In", "As", "As", "As", "As", "In", "In", "In", "In", "As", "As", "As", "As", "In", "In", "In", "In", "As", "As", "As", "As", "In", "In", "In", "In", "As", "As", "As", "As", "In", "In", "In", "In", "As", "As", "As", "As", "As", "Ir", "Ir", "Hf", "Hf", "Hf", "Ir", "Ir", "Hf", "Hf", "Ir", "Ir", "Ir", "Ir", "Ir", "Ir", "Ir", "Ir", "Ir", "Ir", "Hf", "Hf", "Hf", "Hf", "Hf", "Ir", "Ir", "Ir", "Ir", "Ir", "Ir", "Ir", "Ir", "Ir", "Ir", "Ir", "Ir", "Ir", "Ir", "Ir", "Hf", "Hf", "Hf", "Hf", "Hf", "Ir", "Ir", "Ir", "Ir", "Ir"], "cartesian_positions_angstrom": [[6.653, 4.64, -16.367], [7.492, 7.233, -16.295], [1.413, 6.322, -16.273], [0.554, 3.776, -16.262], [4.015, 5.494, -16.243], [5.759, 2.046, -16.223], [3.134, 2.9, -16.228], [2.283, 0.295, -16.17], [4.872, 8.079, -16.173], [8.333, 1.187, -16.178], [4.863, 3.814, -14.577], [5.992, 6.308, -14.368], [0.533, 7.884, -14.272], [7.546, 3.106, -14.298], [6.608, 0.36, -14.224], [2.038, 4.666, -14.281], [3.986, 1.188, -14.229], [3.188, 7.146, -14.221], [1.386, 2.01, -14.2], [8.256, 5.552, -12.967], [4.876, 7.851, -12.529], [8.351, 1.152, -12.502], [2.496, 2.23, -11.668], [2.217, 6.655, -11.673], [5.703, 1.954, -11.57], [6.648, 6.413, -10.981], [2.202, 4.41, -10.106], [2.196, 0.093, -9.978], [6.396, 4.073, -9.884], [6.542, 0.082, -9.739], [0.036, 4.311, -8.507], [4.252, 4.293, -8.387], [4.299, 8.577, -8.367], [0.122, 0.073, -8.337], [4.306, 6.434, -6.846], [4.298, 2.128, -6.86], [0.01, 6.469, -6.91], [0.028, 2.232, -6.852], [6.478, 2.16, -5.344], [6.478, 6.478, -5.344], [2.16, 2.16, -5.344], [2.16, 6.478, -5.344], [6.478, 4.319, -3.818], [6.478, 0.0, -3.818], [2.16, 4.319, -3.818], [2.16, 0.0, -3.818], [0.0, 0.0, -2.29], [0.0, 4.319, -2.29], [4.319, 0.0, -2.29], [4.319, 4.319, -2.29], [0.0, 2.16, -0.764], [0.0, 6.478, -0.764], [4.319, 2.16, -0.764], [4.319, 6.478, -0.764], [2.16, 6.478, 0.764], [2.16, 2.16, 0.764], [6.478, 6.478, 0.764], [6.478, 2.16, 0.764], [2.16, 0.0, 2.29], [2.16, 4.319, 2.29], [6.478, 0.0, 2.29], [6.478, 4.319, 2.29], [4.319, 4.319, 3.818], [4.319, 0.0, 3.818], [0.0, 4.319, 3.818], [0.0, 0.0, 3.818], [4.319, 6.478, 5.344], [4.319, 2.16, 5.344], [0.0, 6.478, 5.344], [0.0, 2.16, 5.344], [6.471, 2.004, 6.845], [6.47, 6.564, 6.896], [2.176, 2.012, 6.824], [2.159, 6.664, 6.905], [2.17, 4.293, 8.111], [6.295, 4.248, 8.186], [2.346, 0.098, 8.628], [6.678, 0.002, 8.587], [8.586, 3.98, 9.399], [4.165, 4.272, 9.82], [4.639, 0.238, 10.331], [0.225, 0.018, 10.353], [0.33, 6.001, 11.03], [3.119, 6.619, 11.292], [6.092, 5.867, 11.296], [7.527, 2.517, 11.363], [3.392, 2.54, 11.745], [5.009, 7.596, 12.92], [8.489, 0.871, 12.992], [0.93, 3.36, 13.107], [2.459, 0.106, 13.093], [5.703, 1.648, 13.122], [1.628, 5.97, 13.142], [6.805, 4.228, 13.108], [4.149, 4.837, 13.14], [7.681, 6.952, 13.183], [3.34, 6.842, 15.002], [7.653, 2.513, 15.036], [5.893, 5.978, 15.023], [6.749, 8.597, 15.035], [8.49, 5.088, 15.035], [0.765, 7.728, 15.029], [4.136, 0.789, 15.085], [1.603, 1.67, 15.087], [2.474, 4.224, 15.129], [5.059, 3.346, 15.128], [5.936, 1.645, 17.11], [2.457, 8.536, 17.103], [7.642, 6.835, 17.052], [4.195, 5.133, 17.103], [0.711, 3.38, 17.108], [8.504, 0.777, 17.07], [5.058, 7.7, 17.058], [1.592, 5.975, 17.064], [6.781, 4.252, 17.077], [3.326, 2.505, 17.066], [7.647, 2.517, 19.078], [4.191, 0.781, 19.084], [0.733, 7.694, 19.08], [5.914, 5.985, 19.076], [2.459, 4.243, 19.076], [6.795, 8.562, 19.085], [3.321, 6.832, 19.091], [8.499, 5.113, 19.077], [5.045, 3.38, 19.078], [1.609, 1.646, 19.086], [5.928, 1.624, 21.042], [2.456, 8.543, 21.101], [7.651, 6.86, 21.074], [4.162, 5.127, 21.05], [0.744, 3.376, 21.043], [8.523, 0.775, 21.111], [5.048, 7.704, 21.107], [1.584, 5.974, 21.105], [6.785, 4.251, 21.094], [3.318, 2.503, 21.125]]}}], "notes_on_the_results": {"notes": ["in cell 1 the two interfaces together are rich in the semiconductor's anions, as the search could choose among a face's endings and add atoms; a real contact with fewer to draw on could have another barrier", "at electron barriers under 0.11 eV the Fermi level is inside r²SCAN's own conduction band, whose electrons may hold the barrier up", "the search could add or remove atoms at the chemical potentials given, as if from a reservoir, and the interface energy includes what that gained; had the two crystals been their only source, with pure elements left over, the same cells would give 1.90 J/m², or less if those elements reacted in turn"]}, "run_times": ["structure search with the learned potential PET-MAD (136 atoms): 749 s on 16 vCPUs (AMD EPYC).", "r²SCAN relaxation in our DFT code (136 atoms): 224 s on 16 vCPUs (AMD EPYC).", "r²SCAN single point in our DFT code (136 atoms): 484 s on 60 vCPUs (AMD EPYC)."]}